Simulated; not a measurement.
{"material": "amorphous SiO₂/largely crystalline HfO₂ with an oxide layer of 75% Al and 25% Ag", "family": "dipole layers between amorphous silica and largely crystalline hafnia", "design": {"dopant": "Al", "codopant": "Ag", "share": 25}, "added_cations_1e14_per_cm2": {"Ag": 1.81, "Al": 5.44}, "method": "Learned potentials made this structure. NEP89 quenched the two films, and PET-MAD relaxed them, and then, with every mass set to 25 u, melted the middle of the stack at 5000 K, held it at 3200 K for 4.5 ps, cooled it to 1400 K in 9 ps and then to 100 K, and relaxed it. r²SCAN at 500 eV (PAW, Γ point, dipole correction) then relaxed it for up to 12 steps, towards 0.12 eV/Å. Atoms tagged 0 stayed where the potentials put them, and those tagged 2 moved as one body. The undoped stacks' and crystalline oxides' values were calculated beforehand in the DFT code, with the same PAW files. A threshold shift is the vacuum step of a blank, which is the same stack with a layer of HfO₂, less this stack's.", "check_against_measurements": "This method missed its check: for six elements, differences between mean shifts were 0.32 V off, where 0.25 was allowed and predicting no change gives 0.44. That supports a large change's direction, and not its size. The other quantities are unchecked. No measured shift was compared for Ag. Measured with Al alone, in other stacks: +40 mV for each 10¹⁴/cm² (Suarez-Segovia et al., IEEE Electron Device Letters), and +0.12 V for 0.56 nm of its oxide (Zheng et al., IEEE Transactions on Electron Devices, 2022).", "limits": "There is no silicon channel, gate metal or fixed charge, and the layer was put at the interface by hand. The potentials have no explicit long-range electrostatics. PET-MAD's energies favour large dipoles more than r²SCAN's do, so it probably exaggerates differences between layers. The slab's free faces can set its gap. The melt's height is fixed by an assumed volume for each oxide, which the added thickness mostly repeats.", "note": "This is one small glass. Its step scatters from glass to glass by 0.6 to 1.2 V, depending on the layer, so only the mean of many is a prediction. A state's shares are as the DFT code divides it among the atoms, and another division would give other shares.", "zero_of_the_shifts": "The blank only adds HfO₂ to HfO₂, which should shift nothing, yet its vacuum step lies 0.26 ± 0.05 V from that of the stack with no layer, for an unknown cause. So the zero of these shifts is unsure by about that much, and those from the blank were mostly more negative than the measured ones.", "threshold_shift_of_all_cells_V": {"mean": -0.353, "standard_error": 0.078, "cells": 125, "mean_from_the_stack_with_no_layer": -0.095}, "r2SCAN": {"vacuum_step_hafnia_less_silica_eV": -1.448, "slab_gap_eV": 3.356, "highest_filled_state_shares": {"O": 0.39, "Si": 0.0, "Hf": 0.03, "Al": 0.0, "Ag": 0.58}, "lowest_empty_state_shares": {"O": 0.51, "Si": 0.03, "Hf": 0.09, "Al": 0.05, "Ag": 0.33}, "threshold_shift_V": 0.096, "largest_force_left_eV_per_angstrom": 0.173, "dopants": {"Ag": {"effective_coordination_number": 3.18, "oxygen_bond_angstrom": 2.405, "share_of_its_oxygens_on_Si": 0.4, "share_of_its_oxygens_on_Hf": 0.6}, "Al": {"effective_coordination_number": 4.06, "oxygen_bond_angstrom": 1.805, "share_of_its_oxygens_on_Si": 0.28, "share_of_its_oxygens_on_Hf": 0.56}}, "Si_O_Si_bridges": 44, "oxygens_on_one_Si": 8, "O_O_bonds": 0}, "structure_from_the_learned_potentials": {"cell_angstrom": [10.5, 10.5, 28.0], "elements": "O O O O Si O O Si O Si O Si O O O O O Si Si O O Si Si Si O Si O O O Si O O O Si Si O O O Si O Si O O Si O Si O O Si O O O O O Si O O O O O O Si O Si Si O O O Si O O Si O O Hf O O O O O Hf O Hf Hf O O O Hf Hf O Hf Hf O O Hf Hf O O O O O O O O O Hf O O Hf Hf O O O O O O O Hf O O O Hf Hf Hf O Hf Hf O O O Hf O O O Hf O O O Hf O Hf O Hf O Al Ag O Al Al O O O Ag Al O O O O O Al O Al", "tags": "111010101100111010101010011111110101000001110000000000011001110011110001112212122212112122222111111122121221212212112121112111222212211221112122111111111111111111", "positions_angstrom": [[3.051, 5.26, 11.534], [7.446, 7.943, 9.664], [9.393, 0.362, 11.226], [5.884, 2.443, 5.388], [0.371, 0.148, 10.585], [0.564, 1.267, 5.303], [7.163, 2.206, 11.924], [8.22, 1.629, 8.188], [9.044, 6.088, 9.204], [4.066, 5.202, 10.278], [4.979, 0.571, 7.154], [3.121, 4.092, 7.571], [6.782, 8.734, 12.008], [0.439, 9.513, 9.434], [1.877, 7.615, 11.935], [8.508, 2.124, 5.148], [4.065, 9.126, 11.863], [9.2, 8.319, 5.765], [1.428, 8.373, 8.872], [8.0, 7.351, 5.159], [5.542, 1.091, 9.664], [5.835, 0.018, 8.406], [7.788, 7.683, 11.264], [1.862, 1.843, 8.665], [3.276, 1.653, 5.519], [4.338, 7.842, 8.942], [8.465, 2.151, 9.694], [3.236, 4.905, 8.94], [0.339, 5.52, 11.367], [1.699, 6.009, 12.143], [7.589, 6.267, 12.015], [0.918, 6.974, 9.437], [7.012, 6.582, 7.436], [10.14, 6.557, 10.328], [3.934, 6.487, 6.058], [2.958, 8.575, 9.371], [9.583, 1.3, 7.385], [5.411, 6.386, 5.364], [4.66, 1.943, 6.338], [0.157, 7.94, 5.116], [6.974, 6.236, 5.835], [2.32, 5.839, 17.088], [3.159, 2.055, 9.629], [8.639, 1.867, 11.313], [1.915, 0.639, 7.574], [9.534, 1.0, 5.781], [1.792, 3.168, 7.703], [2.84, 7.321, 5.199], [8.152, 7.243, 8.396], [7.395, 0.229, 8.0], [2.162, 9.77, 5.313], [4.149, 7.168, 7.5], [7.429, 4.682, 5.517], [3.195, 5.057, 6.283], [1.643, 8.293, 5.696], [5.298, 9.376, 14.141], [4.772, 6.651, 9.997], [9.048, 9.944, 5.514], [7.467, 2.858, 7.43], [9.44, 7.778, 11.196], [5.072, 3.844, 10.52], [5.336, 8.535, 12.753], [4.41, 3.12, 7.427], [1.981, 0.748, 5.928], [4.549, 2.141, 10.4], [0.744, 1.535, 9.785], [5.399, 9.043, 8.777], [4.441, 2.073, 12.036], [7.337, 3.072, 5.822], [9.196, 7.953, 7.368], [1.437, 8.235, 7.293], [2.484, 9.066, 12.305], [6.029, 0.778, 17.419], [0.754, 0.401, 18.334], [2.255, 0.478, 22.456], [0.502, 6.877, 22.88], [5.706, 3.221, 17.081], [2.258, 9.725, 20.872], [8.642, 0.994, 17.984], [5.756, 9.732, 20.868], [9.254, 0.479, 22.454], [5.755, 7.205, 21.069], [9.442, 9.822, 18.627], [5.755, 0.482, 22.453], [5.87, 5.972, 17.586], [0.604, 8.472, 19.239], [5.755, 1.955, 21.063], [7.594, 2.149, 16.829], [7.506, 8.319, 21.352], [7.506, 4.436, 22.825], [5.755, 5.731, 22.457], [0.507, 3.064, 21.354], [4.006, 4.436, 22.829], [2.384, 8.457, 17.126], [0.526, 7.235, 17.378], [1.787, 4.604, 15.362], [8.554, 6.259, 17.594], [0.474, 5.812, 18.814], [8.356, 1.958, 15.053], [1.586, 5.657, 13.678], [0.505, 4.434, 22.825], [9.256, 7.2, 21.059], [0.436, 3.34, 19.205], [7.508, 6.879, 22.879], [7.547, 8.911, 19.172], [7.506, 3.069, 21.351], [2.255, 7.197, 21.066], [0.633, 3.016, 14.714], [4.004, 8.317, 21.356], [9.337, 4.572, 18.77], [7.506, 9.686, 22.827], [0.504, 9.684, 22.823], [9.673, 8.668, 17.051], [2.255, 1.947, 21.064], [3.635, 4.425, 14.751], [4.088, 8.422, 19.167], [4.003, 6.877, 22.884], [5.612, 4.386, 18.76], [9.256, 1.95, 21.064], [3.886, 5.614, 19.049], [3.998, 3.129, 19.188], [2.181, 4.454, 18.698], [4.005, 3.068, 21.354], [3.754, 9.174, 15.311], [4.158, 7.045, 15.517], [2.26, 9.778, 18.754], [2.255, 5.728, 22.458], [5.755, 4.483, 20.87], [4.004, 1.627, 22.88], [4.006, 9.686, 22.829], [4.137, 1.87, 17.372], [7.504, 1.629, 22.878], [9.253, 9.728, 20.869], [5.785, 8.411, 17.115], [5.754, 9.737, 18.667], [9.256, 4.477, 20.868], [0.505, 1.626, 22.883], [7.486, 3.606, 19.205], [4.036, 6.992, 17.595], [3.901, 0.467, 18.82], [9.255, 5.73, 22.451], [0.077, 5.871, 15.93], [0.506, 8.314, 21.351], [2.257, 4.476, 20.873], [9.446, 2.946, 14.029], [0.446, 1.746, 16.625], [5.058, 6.967, 13.054], [5.825, 3.19, 12.379], [7.064, 7.078, 16.896], [9.63, 2.648, 12.314], [5.96, 4.545, 13.496], [3.497, 0.473, 16.106], [2.333, 2.246, 13.247], [7.438, 5.576, 13.591], [8.865, 3.825, 16.92], [2.418, 9.259, 13.915], [1.564, 10.273, 11.66], [7.446, 6.414, 15.253], [8.761, 4.584, 14.233], [8.885, 5.349, 15.886], [2.48, 3.223, 17.063], [4.6, 5.776, 14.252]]}, "structure_after_r2SCAN": {"cell_angstrom": [10.5, 10.5, 28.0], "elements": "O O O O Si O O Si O Si O Si O O O O O Si Si O O Si Si Si O Si O O O Si O O O Si Si O O O Si O Si O O Si O Si O O Si O O O O O Si O O O O O O Si O Si Si O O O Si O O Si O O Hf O O O O O Hf O Hf Hf O O O Hf Hf O Hf Hf O O Hf Hf O O O O O O O O O Hf O O Hf Hf O O O O O O O Hf O O O Hf Hf Hf O Hf Hf O O O Hf O O O Hf O O O Hf O Hf O Hf O Al Ag O Al Al O O O Ag Al O O O O O Al O Al", "tags": "111010101100111010101010011111110101000001110000000000011001110011110001112212122212112122222111111122121221212212112121112111222212211221112122111111111111111111", "positions_angstrom": [[3.092, 5.235, 11.474], [7.477, 7.953, 9.668], [9.377, 0.272, 11.15], [5.884, 2.443, 5.388], [0.38, 0.102, 10.557], [0.564, 1.267, 5.303], [7.269, 2.174, 11.948], [8.22, 1.629, 8.188], [9.039, 6.073, 9.204], [4.115, 5.196, 10.233], [4.979, 0.571, 7.154], [3.121, 4.092, 7.571], [6.833, 8.776, 11.943], [0.475, 9.47, 9.42], [1.93, 7.6, 11.82], [8.508, 2.124, 5.148], [4.097, 9.205, 11.771], [9.2, 8.319, 5.765], [1.453, 8.327, 8.866], [8.0, 7.351, 5.159], [5.568, 1.1, 9.641], [5.835, 0.018, 8.406], [7.874, 7.722, 11.26], [1.862, 1.843, 8.665], [3.276, 1.653, 5.519], [4.362, 7.834, 8.935], [8.48, 2.152, 9.678], [3.243, 4.914, 8.925], [0.374, 5.517, 11.358], [1.759, 6.003, 12.093], [7.738, 6.347, 12.092], [0.936, 6.91, 9.375], [7.012, 6.582, 7.436], [10.169, 6.533, 10.298], [3.934, 6.487, 6.058], [2.974, 8.54, 9.376], [9.583, 1.3, 7.385], [5.411, 6.386, 5.364], [4.66, 1.943, 6.338], [0.157, 7.94, 5.116], [6.974, 6.236, 5.835], [2.678, 5.382, 16.801], [3.163, 2.048, 9.635], [8.697, 1.805, 11.264], [1.915, 0.639, 7.574], [9.534, 1.0, 5.781], [1.792, 3.168, 7.703], [2.84, 7.321, 5.199], [8.152, 7.243, 8.396], [7.395, 0.229, 8.0], [2.162, 9.77, 5.313], [4.149, 7.168, 7.5], [7.429, 4.682, 5.517], [3.195, 5.057, 6.283], [1.643, 8.293, 5.696], [5.343, 9.283, 14.059], [4.831, 6.634, 9.955], [9.048, 9.944, 5.514], [7.467, 2.858, 7.43], [9.521, 7.805, 11.132], [5.108, 3.834, 10.461], [5.367, 8.538, 12.617], [4.41, 3.12, 7.427], [1.981, 0.748, 5.928], [4.58, 2.155, 10.357], [0.753, 1.502, 9.783], [5.414, 9.04, 8.773], [4.539, 2.04, 11.985], [7.337, 3.072, 5.822], [9.196, 7.953, 7.368], [1.437, 8.235, 7.293], [2.531, 9.039, 12.237], [6.256, 0.37, 17.065], [1.033, -0.038, 18.085], [2.622, -0.044, 22.123], [0.87, 6.354, 22.547], [6.015, 2.84, 16.776], [2.626, 9.202, 20.538], [8.822, 0.447, 17.73], [6.123, 9.21, 20.535], [9.621, -0.043, 22.121], [6.122, 6.683, 20.736], [9.801, 9.357, 18.325], [6.122, -0.04, 22.119], [6.349, 5.685, 17.504], [0.958, 8.022, 18.931], [6.122, 1.433, 20.729], [7.872, 1.725, 16.588], [7.873, 7.796, 21.019], [7.873, 3.914, 22.492], [6.122, 5.209, 22.124], [0.874, 2.542, 21.021], [4.374, 3.913, 22.495], [2.653, 7.926, 16.895], [0.862, 6.755, 17.194], [2.062, 4.284, 15.078], [9.005, 5.813, 17.544], [0.9, 5.311, 18.61], [8.614, 1.592, 14.81], [1.735, 5.661, 13.635], [0.872, 3.912, 22.492], [9.623, 6.678, 20.726], [0.832, 2.824, 18.861], [7.875, 6.356, 22.546], [7.851, 8.225, 18.684], [7.873, 2.546, 21.018], [2.622, 6.675, 20.733], [0.842, 2.747, 14.484], [4.371, 7.794, 21.023], [9.738, 4.073, 18.488], [7.873, 9.164, 22.494], [0.871, 9.162, 22.489], [9.951, 8.165, 16.779], [2.622, 1.425, 20.731], [3.804, 4.166, 14.2], [4.408, 7.997, 18.856], [4.37, 6.355, 22.551], [6.021, 3.979, 18.447], [9.624, 1.428, 20.731], [4.264, 5.14, 18.733], [4.377, 2.681, 18.881], [2.554, 3.992, 18.38], [4.372, 2.546, 21.02], [3.845, 8.766, 15.185], [4.4, 6.699, 15.272], [2.645, 9.408, 18.374], [2.622, 5.206, 22.124], [6.122, 3.961, 20.537], [4.372, 1.105, 22.547], [4.374, 9.164, 22.496], [4.457, 1.45, 17.204], [7.871, 1.107, 22.544], [9.62, 9.206, 20.536], [6.023, 8.054, 16.846], [6.045, 9.342, 18.365], [9.623, 3.955, 20.535], [0.872, 1.103, 22.55], [7.848, 3.059, 18.882], [4.443, 6.559, 17.336], [4.306, 0.074, 18.735], [9.622, 5.208, 22.118], [0.357, 5.382, 15.792], [0.873, 7.792, 21.018], [2.625, 3.954, 20.54], [9.63, 2.721, 13.882], [0.766, 1.35, 16.352], [4.998, 6.971, 12.791], [5.914, 3.14, 12.36], [7.588, 6.921, 17.021], [9.806, 2.545, 12.156], [6.172, 4.571, 13.355], [3.503, -0.166, 16.375], [2.342, 2.019, 12.876], [7.703, 5.511, 13.599], [9.122, 3.409, 16.657], [2.482, 9.109, 13.857], [1.574, 10.258, 11.654], [7.855, 6.253, 15.274], [8.916, 4.334, 14.105], [9.136, 5.023, 15.775], [2.866, 2.78, 16.723], [4.717, 5.623, 13.877]]}, "run_times": ["melt and quench of 2 cells with the learned potential PET-MAD, 64 runs (162 atoms): 2,179 to 6,500 s each on 4 vCPUs (AMD EPYC, Intel Xeon).", "r²SCAN relaxation, 127 runs (162 atoms): 92 to 948 s each on 16 vCPUs (AMD EPYC, Intel Xeon).", "HSE06 single point, 4 runs (162 atoms): 328 to 1,134 s each on 16 vCPUs (AMD EPYC, Intel Xeon)."]}